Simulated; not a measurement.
{"material": "amorphous SiO₂/largely crystalline HfO₂ with an oxide layer of 75% Ti and 25% Pm", "family": "dipole layers between amorphous silica and largely crystalline hafnia", "design": {"dopant": "Ti", "codopant": "Pm", "share": 25}, "added_cations_1e14_per_cm2": {"Pm": 1.81, "Ti": 5.44}, "method": "Learned potentials made this structure. NEP89 quenched the two films, and PET-MAD relaxed them, and then, with every mass set to 25 u, melted the middle of the stack at 5000 K, held it at 3200 K for 4.5 ps, cooled it to 1400 K in 9 ps and then to 100 K, and relaxed it. r²SCAN in our DFT code at 500 eV (PAW, Γ point, dipole correction) then relaxed it for up to 12 steps, towards 0.12 eV/Å. Atoms tagged 0 stayed where the potentials put them, and those tagged 2 moved as one body. The undoped stacks' and crystalline oxides' values were calculated beforehand in our DFT code, with the same PAW files. A threshold shift is the vacuum step of a blank, which is the same stack with a layer of HfO₂, less this stack's. The learned potential is poor for open 4f shells, so it melted La in place of Pm, and only the DFT relaxation tells the two apart. There Pm is trivalent, with its 4f electrons held in the core, so their levels are left out of the gap.", "check_against_measurements": "This method missed its check: for six elements, differences between mean shifts were 0.32 V off, where 0.25 was allowed and predicting no change gives 0.44. That supports a large change's direction, and not its size. The other quantities are unchecked. No measured shift was compared for Pm. Measured with Ti alone, in other stacks: about +0.25 V for 1 nm of its oxide (Maeng et al., Applied Physics Letters 96, 082905, 2010).", "limits": "There is no silicon channel, gate metal or fixed charge, and the layer was put at the interface by hand. The potentials have no explicit long-range electrostatics. PET-MAD's energies favour large dipoles more than r²SCAN's do, so it probably exaggerates differences between layers. The slab's free faces can set its gap. The melt's height is fixed by an assumed volume for each oxide, which the added thickness mostly repeats.", "note": "This is one small glass. Its step scatters from glass to glass by 0.6 to 1.2 V, depending on the layer, so only the mean of many is a prediction. A state's shares are as our DFT code divides it among the atoms, and another division would give other shares.", "caution": "Some of these results are doubtful; see the notes after them.", "zero_of_the_shifts": "The blank only adds HfO₂ to HfO₂, which should shift nothing, yet its vacuum step lies 0.26 ± 0.05 V from that of the stack with no layer, for an unknown cause. So the zero of these shifts is unsure by about that much, and those from the blank were mostly more negative than the measured ones. This layer's mean shift is negative from the blank and positive from the stack with no layer, so the calculation doesn't show which way it moves a threshold.", "threshold_shift_of_all_cells_V": {"mean": -0.133, "standard_error": 0.073, "cells": 127, "mean_from_the_stack_with_no_layer": 0.135}, "r2SCAN": {"vacuum_step_hafnia_less_silica_eV": -1.554, "slab_gap_eV": 3.056, "highest_filled_state_shares": {"O": 0.95, "Si": 0.0, "Hf": 0.05, "Ti": 0.0, "Pm": 0.0}, "lowest_empty_state_shares": {"O": 0.2, "Si": 0.0, "Hf": 0.02, "Ti": 0.77, "Pm": 0.0}, "threshold_shift_V": -0.039, "largest_force_left_eV_per_angstrom": 0.065, "dopants": {"Pm": {"effective_coordination_number": 5.79, "oxygen_bond_angstrom": 2.402, "share_of_its_oxygens_on_Si": 0.36, "share_of_its_oxygens_on_Hf": 0.64}, "Ti": {"effective_coordination_number": 4.4, "oxygen_bond_angstrom": 1.877, "share_of_its_oxygens_on_Si": 0.38, "share_of_its_oxygens_on_Hf": 0.43}}, "Si_O_Si_bridges": 43, "oxygens_on_one_Si": 10, "O_O_bonds": 0}, "structure_from_the_learned_potentials": {"cell_angstrom": [10.5, 10.5, 29.0], "elements": "O O O Si O O Si O O Si Si Si O O Si Si O Si O Si O Si Si Si O O Si O Si O O O Si Si O O Si O O Si O O Si O O O O O O O O O O Si O Si Si O O Si O O O O O O O O Si O O O O O O O Hf Hf Hf Hf Hf Hf O Hf O Hf O O O O Hf O Hf O O O Hf O O Hf O O O O O O Hf Hf O O O O Hf Hf O O O O O O O O O O Hf O O O O O Hf Hf Hf Hf O Hf O Hf O O O O O Hf O O O O O O O O Ti Ti Ti O Ti O Pm O O Ti Ti O O Pm O", "tags": "10010000100000111011110111110010001010000100001011110011000110000111010121122221211111121222112222112211111121212121211121222121221122221212122111111111111111111111111", "positions_angstrom": [[0.394, 8.92, 11.832], [1.394, 6.51, 7.445], [8.62, 4.161, 5.188], [10.378, 5.607, 10.242], [8.257, 10.079, 8.728], [5.277, 7.773, 5.66], [3.845, 8.242, 6.228], [9.301, 0.424, 6.626], [4.944, 8.103, 10.34], [4.896, 7.31, 8.938], [1.675, 0.043, 8.814], [8.517, 4.153, 8.316], [9.757, 8.275, 7.359], [2.667, 0.768, 7.777], [8.202, 10.259, 10.31], [6.667, 2.037, 11.118], [3.534, 4.293, 11.286], [6.628, 7.547, 6.514], [4.119, 5.868, 9.286], [1.757, 9.803, 11.844], [3.997, 2.11, 9.915], [7.327, 4.754, 14.883], [4.367, 3.67, 6.231], [3.981, 7.79, 11.657], [6.795, 0.445, 10.775], [10.227, 2.363, 13.072], [9.183, 1.426, 12.298], [10.29, 5.789, 11.863], [2.022, 5.938, 6.063], [6.277, 7.185, 8.081], [8.403, 8.903, 11.176], [3.202, 4.806, 6.096], [3.911, 0.792, 6.766], [8.727, 9.536, 7.277], [6.49, 2.71, 9.617], [3.847, 7.892, 7.832], [9.397, 9.076, 12.471], [3.892, 2.138, 5.808], [4.679, 3.568, 7.82], [0.535, 7.675, 8.166], [0.061, 2.708, 6.357], [7.914, 2.424, 12.066], [7.195, 4.681, 5.858], [7.486, 8.92, 6.446], [1.434, 8.998, 8.41], [0.747, 5.16, 5.346], [10.223, 9.547, 16.12], [3.81, 9.864, 5.985], [10.426, 7.06, 9.526], [5.42, 2.494, 12.01], [4.792, 7.16, 12.868], [8.999, 0.037, 13.169], [7.202, 4.192, 7.396], [10.064, 4.243, 6.008], [9.406, 0.786, 10.808], [2.917, 5.452, 10.342], [5.148, 2.332, 8.749], [7.341, 6.294, 5.797], [0.371, 0.977, 8.612], [3.923, 2.739, 11.432], [1.967, 0.064, 10.414], [2.702, 7.331, 5.473], [9.688, 4.899, 7.459], [8.979, 2.593, 8.433], [5.714, 4.137, 5.38], [1.393, 4.976, 9.917], [3.006, 2.106, 12.585], [8.977, 4.82, 9.774], [9.943, 1.676, 7.481], [2.75, 6.809, 11.212], [5.21, 1.019, 7.762], [3.204, 9.124, 12.127], [10.024, 0.841, 23.812], [6.43, 3.332, 17.047], [8.244, 9.508, 17.951], [1.275, 3.235, 21.796], [3.027, 4.652, 22.277], [1.274, 1.989, 23.384], [8.28, 7.234, 23.387], [10.149, 0.282, 17.715], [6.527, 4.653, 22.277], [6.584, 0.26, 18.518], [8.228, 5.722, 13.971], [8.39, 8.403, 19.706], [10.059, 1.878, 19.928], [1.298, 8.176, 16.051], [6.626, 4.359, 20.045], [8.286, 8.483, 21.804], [9.669, 1.692, 16.196], [1.276, 5.762, 21.997], [10.027, 9.898, 22.29], [1.278, 8.484, 21.804], [1.226, 8.386, 19.739], [9.987, 7.139, 19.927], [10.03, 8.53, 23.766], [3.026, 8.532, 23.76], [8.276, 1.987, 23.382], [3.024, 3.284, 23.752], [2.9, 6.947, 16.59], [8.42, 2.948, 19.749], [10.025, 3.283, 23.757], [4.775, 0.514, 21.993], [9.136, 7.993, 13.627], [1.12, 4.272, 18.026], [4.727, 10.16, 17.767], [2.957, 4.375, 19.999], [2.856, 5.357, 17.882], [4.696, 3.219, 19.644], [4.778, 5.766, 21.989], [1.515, 0.135, 13.214], [6.524, 3.283, 23.748], [3.06, 1.839, 20.01], [3.024, 9.9, 22.286], [6.805, 5.209, 18.111], [3.031, 6.089, 23.805], [8.282, 1.497, 18.21], [8.278, 0.51, 21.998], [10.055, 9.671, 19.906], [6.699, 0.716, 16.287], [4.371, 1.466, 15.101], [3.026, 0.844, 23.808], [3.548, 4.382, 16.075], [1.274, 0.512, 21.999], [4.773, 3.24, 21.794], [6.525, 9.901, 22.285], [6.717, 9.571, 20.093], [6.528, 6.09, 23.804], [1.58, 2.264, 15.093], [8.282, 3.234, 21.796], [8.278, 5.763, 21.993], [10.184, 5.716, 18.513], [2.96, 0.44, 18.585], [4.774, 1.99, 23.378], [4.779, 7.236, 23.383], [10.026, 6.088, 23.809], [10.027, 4.65, 22.282], [1.704, 6.645, 18.924], [1.278, 7.235, 23.388], [2.835, 9.646, 20.118], [6.529, 8.532, 23.757], [8.633, 4.261, 18.122], [4.777, 8.488, 21.801], [6.523, 0.843, 23.806], [1.246, 2.944, 19.674], [5.792, 4.258, 14.625], [10.068, 4.392, 20.185], [1.291, 1.464, 18.104], [10.278, 6.976, 16.903], [5.734, 8.652, 15.497], [6.299, 1.839, 19.69], [0.117, 4.686, 14.632], [0.995, 7.22, 14.363], [4.769, 10.11, 15.865], [7.821, 2.128, 16.464], [4.724, 3.049, 16.113], [4.14, 2.327, 17.787], [2.626, 1.222, 14.138], [7.769, 6.883, 18.538], [4.583, 6.437, 14.904], [8.26, 3.411, 15.109], [6.98, 5.865, 16.133], [10.1, 6.176, 13.612], [10.368, 2.934, 14.786], [1.456, 9.425, 17.964], [3.026, 9.748, 15.49], [8.238, 8.145, 15.895], [4.802, 5.056, 18.374]]}, "structure_after_r2SCAN": {"cell_angstrom": [10.5, 10.5, 29.0], "elements": "O O O Si O O Si O O Si Si Si O O Si Si O Si O Si O Si Si Si O O Si O Si O O O Si Si O O Si O O Si O O Si O O O O O O O O O O Si O Si Si O O Si O O O O O O O O Si O O O O O O O Hf Hf Hf Hf Hf Hf O Hf O Hf O O O O Hf O Hf O O O Hf O O Hf O O O O O O Hf Hf O O O O Hf Hf O O O O O O O O O O Hf O O O O O Hf Hf Hf Hf O Hf O Hf O O O O O Hf O O O O O O O O Ti Ti Ti O Ti O Pm O O Ti Ti O O Pm O", "tags": "10010000100000111011110111110010001010000100001011110011000110000111010121122221211111121222112222112211111121212121211121222121221122221212122111111111111111111111111", "positions_angstrom": [[0.39, 8.974, 11.808], [1.394, 6.51, 7.445], [8.62, 4.161, 5.188], [10.422, 5.583, 10.17], [8.257, 10.079, 8.728], [5.277, 7.773, 5.66], [3.845, 8.242, 6.228], [9.301, 0.424, 6.626], [4.932, 8.123, 10.323], [4.896, 7.31, 8.938], [1.675, 0.043, 8.814], [8.517, 4.153, 8.316], [9.757, 8.275, 7.359], [2.667, 0.768, 7.777], [8.205, 10.295, 10.306], [6.722, 2.116, 11.087], [3.489, 4.275, 11.267], [6.628, 7.547, 6.514], [4.15, 5.857, 9.28], [1.769, 9.832, 11.845], [4.028, 2.09, 9.911], [7.553, 4.861, 14.58], [4.367, 3.67, 6.231], [3.962, 7.786, 11.625], [6.816, 0.514, 10.78], [10.38, 2.447, 12.897], [9.267, 1.508, 12.22], [10.463, 5.792, 11.779], [2.022, 5.938, 6.063], [6.277, 7.185, 8.081], [8.388, 8.968, 11.222], [3.202, 4.806, 6.096], [3.911, 0.792, 6.766], [8.727, 9.536, 7.277], [6.51, 2.743, 9.575], [3.847, 7.892, 7.832], [9.415, 9.163, 12.484], [3.892, 2.138, 5.808], [4.679, 3.568, 7.82], [0.535, 7.675, 8.166], [0.061, 2.708, 6.357], [7.991, 2.499, 12.01], [7.195, 4.681, 5.858], [7.486, 8.92, 6.446], [1.434, 8.998, 8.41], [0.747, 5.16, 5.346], [10.436, 9.698, 15.934], [3.81, 9.864, 5.985], [10.421, 7.058, 9.512], [5.49, 2.627, 11.969], [4.808, 7.164, 12.814], [9.074, 0.153, 13.149], [7.202, 4.192, 7.396], [10.064, 4.243, 6.008], [9.427, 0.814, 10.756], [2.923, 5.441, 10.301], [5.148, 2.332, 8.749], [7.341, 6.294, 5.797], [0.371, 0.977, 8.612], [3.974, 2.751, 11.402], [1.973, 0.082, 10.412], [2.702, 7.331, 5.473], [9.688, 4.899, 7.459], [8.979, 2.593, 8.433], [5.714, 4.137, 5.38], [1.424, 4.961, 9.804], [3.11, 1.992, 12.501], [8.997, 4.812, 9.772], [9.943, 1.676, 7.481], [2.744, 6.801, 11.164], [5.21, 1.019, 7.762], [3.201, 9.12, 12.106], [10.297, 0.991, 23.544], [6.689, 3.477, 16.815], [8.514, 9.73, 17.749], [1.548, 3.384, 21.528], [3.3, 4.802, 22.01], [1.548, 2.139, 23.116], [8.553, 7.384, 23.12], [10.402, 0.461, 17.512], [6.8, 4.803, 22.009], [6.824, 0.45, 18.306], [8.401, 5.694, 13.533], [8.627, 8.568, 19.452], [10.319, 2.037, 19.602], [1.494, 8.322, 15.781], [6.906, 4.544, 19.761], [8.559, 8.633, 21.537], [9.9, 1.853, 15.992], [1.549, 5.912, 21.729], [10.3, 10.048, 22.022], [1.551, 8.634, 21.536], [1.477, 8.543, 19.477], [10.207, 7.291, 19.599], [10.304, 8.68, 23.499], [3.299, 8.682, 23.492], [8.549, 2.137, 23.114], [3.297, 3.434, 23.485], [3.142, 7.113, 16.311], [8.692, 3.145, 19.479], [10.298, 3.433, 23.49], [5.048, 0.664, 21.726], [9.19, 8.084, 13.66], [1.423, 4.408, 17.756], [4.993, 10.319, 17.546], [3.237, 4.537, 19.728], [3.135, 5.519, 17.612], [4.975, 3.386, 19.373], [5.051, 5.916, 21.721], [1.557, 0.136, 13.242], [6.797, 3.433, 23.48], [3.338, 1.989, 19.749], [3.297, 10.05, 22.019], [7.074, 5.404, 17.828], [3.304, 6.239, 23.538], [8.494, 1.701, 17.964], [8.551, 0.66, 21.73], [10.313, 9.822, 19.688], [6.928, 0.818, 16.055], [4.611, 1.614, 14.906], [3.299, 0.994, 23.541], [3.783, 4.564, 15.824], [1.547, 0.662, 21.731], [5.046, 3.39, 21.526], [6.798, 10.051, 22.018], [6.972, 9.75, 19.858], [6.801, 6.24, 23.537], [1.796, 2.375, 14.963], [8.555, 3.384, 21.528], [8.552, 5.913, 21.726], [10.511, 5.847, 18.236], [3.217, 0.579, 18.33], [5.047, 2.139, 23.11], [5.052, 7.386, 23.116], [10.3, 6.238, 23.542], [10.3, 4.799, 22.014], [1.964, 6.804, 18.652], [1.551, 7.385, 23.121], [3.093, 9.791, 19.859], [6.802, 8.682, 23.49], [8.906, 4.5, 17.875], [5.05, 8.638, 21.534], [6.796, 0.993, 23.539], [1.537, 3.085, 19.41], [5.995, 4.396, 14.429], [10.358, 4.542, 19.919], [1.574, 1.62, 17.851], [10.464, 7.123, 16.643], [5.986, 8.75, 15.362], [6.55, 2.01, 19.479], [0.305, 4.819, 14.52], [1.154, 7.378, 14.135], [5.08, 10.267, 15.66], [8.04, 2.255, 16.204], [4.963, 3.213, 15.846], [4.414, 2.504, 17.546], [2.777, 1.19, 14.097], [7.844, 7.188, 18.191], [4.912, 6.565, 14.842], [8.473, 3.524, 14.872], [7.3, 6.017, 15.816], [10.246, 6.268, 13.474], [10.609, 3.049, 14.595], [1.697, 9.585, 17.728], [3.278, 9.98, 15.313], [8.453, 8.309, 15.862], [5.082, 5.255, 18.082]]}, "notes_on_the_results": {"known_limit": "Where our DFT code holds a lanthanide's 4f shell in the core, it uses pslibrary's PAW files with an added f projector. That projector was set by agreement with VASP, so a repeat in VASP isn't wholly independent. "}, "run_times": ["melt and quench of 2 cells with the learned potential PET-MAD, 64 runs (167 atoms): 2,032 to 8,424 s each on 4 vCPUs (AMD EPYC, Intel Xeon).", "r²SCAN relaxation in our DFT code, 128 runs (167 atoms): 123 to 1,285 s each on 16 vCPUs (AMD EPYC, Intel Xeon).", "HSE06 single point in our DFT code, 4 runs (167 atoms): 502 to 1,219 s each on 16 vCPUs (AMD EPYC, Intel Xeon)."]}